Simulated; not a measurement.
{"formula": "KAu3SeS", "space_group": "P3m1", "property": "electric field gradients and quadrupole couplings", "method": {"name": "r²SCAN+rVV10", "program": "dft", "known_error": "These runs use's own PAW data, which differ from the ground state's."}, "notes": ["The gradients are for atoms at rest. Vzz is the tensor's principal value of largest size. A coupling is the size of eQVzz/h, for the isotope's tabulated quadrupole moment Q (Stone, IAEA, INDC(NDS)-0833, 2021).", "Spin–orbit coupling is left out, which can move the gradients at and beside Au. In our tests it moved some heavy elements' by next to nothing, and Bi's in Bi₂Se₃ by over half.", "The remaining notes are on the crystal's structure and ground state.", "The gap in r²SCAN+rVV10 is typically 20 to 30% too narrow, by our tests.", "With spin–orbit coupling a gap in r²SCAN+rVV10 is usually too narrow, so it needn't be nearer the real one than the gap without."], "values": {"sites": {"K": {"Vzz_1e21_V_per_m2": 0.76, "asymmetry": 0.0, "isotope": "39K", "quadrupole_coupling_size_MHz": 1.11, "highest_NQR_line_MHz": 0.553}, "Au": {"Vzz_1e21_V_per_m2": -38.2, "asymmetry": 0.14, "Vzz_axis": "along its bonds to S and Se", "isotope": "197Au", "quadrupole_coupling_size_MHz": 505, "highest_NQR_line_MHz": 253}, "Se": {"Vzz_1e21_V_per_m2": 11.5, "asymmetry": 0.0}, "S": {"Vzz_1e21_V_per_m2": 2.34, "asymmetry": 0.0, "isotope": "33S", "quadrupole_coupling_size_MHz": 3.92, "highest_NQR_line_MHz": 1.96}}}, "structure": {"cell": {"a": 5.944, "c": 5.127}, "sites": [["K", "1a", 0, 0, 0], ["Au", "3d", 0.5003, 0.4997, 0.4863], ["Se", "1b", "1/3", "2/3", 0.8313], ["S", "1c", "2/3", "1/3", 0.1722]], "relaxed_in": "r²SCAN+rVV10", "starting_structure": "a calculated one from the Open Quantum Materials Database"}, "ground_state": {"method": "r²SCAN+rVV10", "program": "dft", "energy_above_hull_meV_per_atom": 42, "magnetic_order": "none"}, "notes_on_the_results": {"notes": ["Among the atoms of Au, Vzz lies along 3 different directions.", "By Löwdin's projections in the DFT code, Au's d orbitals hold 9.72 electrons, and dxy + dx²−y² − (dxz + dyz)/2 − dz² is +0.20, with z along the axis of Vzz. These counts move charge from anions to cations, so they compare only between sites with like neighbours, and to about 0.03 electron. A positive imbalance makes Vzz more positive, but uneven p orbitals, which aren't counted, often outweigh it.", "The gradient at Au is less sure than the known error says. Those of linear gold(I) were 11 to 38% too small, and those of square-planar gold(III) up to 1.9 mm/s off, most of all where the measured one is near zero."]}, "run_times": {"this_property": ["r²SCAN+rVV10 single point with electric field gradients (6 atoms, 384 k-points): 26 s on 4 vCPUs (Intel Xeon).", "r²SCAN+rVV10 single point (6 atoms, 384 k-points): 27 s on 4 vCPUs (Intel Xeon).", "Together these used 3.5 vCPU-minutes."]}}